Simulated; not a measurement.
{"formula": "Fe10O11", "space_group": "P-1", "property": "surface energy and band edges", "of": {"face": "(1 0 1)", "termination": "O, with Fe at 0.20 Å beneath it as cut"}, "method": {"name": "r²SCAN+U (U = 2.5 eV on Fe) on a slab", "program": "dft", "known_error": "Magnets with a gap are untested, and on ten faces of other crystals ionisation energies were on average 0.8 eV too low in r²SCAN and 0.4 eV off in HSE06, and up to 1.7 and 1.1 too low. No slab in those tests had a U."}, "notes": ["The slab was started in the crystal's magnetic order, and no other was tried at the face.", "The band edges are the crystal's own, and leave out the face's states in the gap.", "The moments are sizes, for each element's outermost atoms, however deep those lie. Each is within a sphere whose radius is about 0.4 of its atom's shortest bond, so a change in that bond at the face changes the value by that alone.", "The cut breaks 22.6 Fe–O (2.02 to 2.19 Å) and 3.2 Fe–Fe (2.90 Å) bonds per nm², for the two new faces together.", "The slab is bare and stoichiometric. A learned potential (PET-OMat) chose its cut and starting positions, from which r²SCAN+U relaxed it, with its middle held. A reconstruction may have been missed.", "The remaining notes are on the crystal's structure and ground state.", "In our tests on oxides, the gap in r²SCAN with a U missed measured ones by 0.5 eV on average, and was about as often too wide as too narrow.", "r²SCAN+U can choose the wrong magnetic order, or give one to a crystal that really has none."], "caution": "Some of these results are doubtful; see the notes after them.", "structure": {"cell": {"a": 5.339, "b": 6.699, "c": 6.773, "alpha": 107.16, "beta": 99.28, "gamma": 104.33}, "sites": [["Fe", "2i", 0.0603, 0.6857, 0.9179], ["Fe", "2i", 0.1551, 0.0552, 0.7387], ["Fe", "2i", 0.2255, 0.402, 0.5641], ["Fe", "2i", 0.324, 0.7678, 0.3607], ["Fe", "2i", 0.4115, 0.1606, 0.1838], ["O", "1a", 0, 0, 0], ["O", "2i", 0.0809, 0.3748, 0.8282], ["O", "2i", 0.1752, 0.7235, 0.6535], ["O", "2i", 0.2567, 0.072, 0.4485], ["O", "2i", 0.3288, 0.447, 0.2904], ["O", "2i", 0.4409, 0.8397, 0.0965]], "relaxed_in": "r²SCAN+U (U = 2.5 eV on Fe)", "starting_structure": "a calculated one from the Materials Project", "slab": {"atoms": 210, "thickness_A": 17.5, "surface_cell": {"a": 11.04, "b": 11.83, "gamma": 71.6}}}, "values": {"surface_energy_J_per_m2": 0.84, "ionisation_energy_eV": 4.46, "electron_affinity_eV": 3.5, "gap_at_face_eV": 0.72, "empty_surface_states_below_conduction_bottom_eV": 0.23, "tensile_surface_stress_averaged_over_directions_N_per_m": 2.4, "outer_atoms_move_out_from_slab_middle_A": {"O": 0.03}, "moment_within_spheres_of_topmost_atoms_μB": {"Fe": 3.24}, "their_moment_within_spheres_in_the_crystal_μB": {"Fe": 3.38}}, "ground_state": {"method": "r²SCAN+U", "program": "dft", "energy_above_hull_meV_per_atom": 51, "magnetic_order": "antiferromagnetic"}, "notes_on_the_results": {"notes": ["HSE06 wasn't run on this slab, and so gives no band edges, but it gives the crystal a gap of 1.39 eV.", "In the slab's middle, the orbitals that have a U started from the crystal's own filling. Near its faces they went on from a thinner slab's, which had started from that too. The free atoms were slightly shaken. Some or all of the outer Fe ions ended in another filling than the crystal's. The outer ions' other fillings weren't searched, and one may lie lower.", "The remaining notes are on the crystal's structure and ground state.", "Another structure of this formula, one from the Materials Project in space group P-1 too but with its atoms arranged differently, lies 9 meV per atom below the crystal.", "The lowest calculated mixture of competing phases rests on the fitted energy of Fe, with which that metal's compounds are usually off by 0.1 eV for each of its atoms, and seldom by over 0.3. Alloys and other metal-rich compounds of Fe are left out in r²SCAN+U, and one of them might lower the mixture."]}, "run_times": {"this_property": ["The learned potential PET-OMat, first guess at the structure, which DFT may not use (42 atoms): 16 s on 4 vCPUs (AMD EPYC).", "The learned potential PET-OMat, screening and relaxations of candidate slabs, 5 runs: from 19 s (at most 96 atoms) to 6.0 min (at most 185 atoms, 9 faces) on 16 vCPUs, summing to 12 min.", "r²SCAN+U relaxation in a fixed cell, 11 runs (spin-polarised): from 5.9 min (42 atoms, 84 k-points, 6 steps) to 39 min (210 atoms, 4 k-points, cell with vacuum, 8 steps) on 16 vCPUs, summing to 4.0 h.", "r²SCAN+U relaxation in a fixed cell (168 atoms, 9 k-points, spin-polarised, cell with vacuum, 6 steps): 16 min on 32 vCPUs (AMD EPYC).", "r²SCAN+U single point, 14 runs (spin-polarised): from 49 s (84 atoms, 6 k-points, cell with vacuum) to 27 min (210 atoms, 9 k-points, cell with vacuum) on 16 vCPUs, summing to 97 min.", "r²SCAN+U single point with band energies, 6 runs (spin-polarised): from 19 s (42 atoms, 24 k-points, bands at 1 k-point) to 39 min (168 atoms, 12 k-points, bands at 17 k-points, cell with vacuum) on 16 vCPUs, summing to 1.7 h.", "HSE06 single point with band energies, 2 runs (42 atoms, 24 k-points, bands at 1 k-point, spin-polarised): 2.2 to 4.5 min each on 32 vCPUs (Intel Xeon).", "PBEsol+U single point, 2 runs (42 atoms, 8 k-points, spin-polarised): 19 to 48 s each on 4 vCPUs (AMD EPYC).", "PBEsol+U search for the lowest filling of the orbitals (42 atoms, 8 k-points, spin-polarised, light settings): 97 s on 16 vCPUs (AMD EPYC).", "HSE06 single point, with its SCF unconverged, 3 runs (84 atoms, 6 k-points, spin-polarised, cell with vacuum): 65 to 73 min each on 32 vCPUs (Intel Xeon), summing to 3.4 h.", "HSE06 single point, unfinished (84 atoms, 6 k-points, spin-polarised, cell with vacuum): 20 h on 32 vCPUs (Intel Xeon).", "Together these used 884 vCPU-hours.", "These runs were for 5 cuts of its faces together."]}}